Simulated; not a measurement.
{"formula": "Sc2Ir5GaB2", "space_group": "P4/mbm", "property": "relaxed structure and formation energy", "method": {"name": "r²SCAN", "program": "our DFT code", "known_error": "On alloys and other crystals with few anions or none in our tests, it missed measured formation enthalpies by 0.05 eV per atom and volumes by 1.5% on average. Its competing phases and elements may have used any of our builds. Put on one zero, their energies agreed within 0.13 meV per atom in nine of ten, but about one magnetic run in fifty ended in another state."}, "notes": ["A learned potential took the relaxation's first steps, and DFT finished it. No distortion of lower symmetry was looked for, except any that an order of spins or orbitals brings, so the crystal may be unstable against one.", "The values with spin–orbit coupling rest on a further run, with no atom moved. All the others leave it out. In our tests on six compounds, our DFT code and VASP differed by 0.01 eV per atom on average in the coupling's effect on the formation energy.", "The hull is built from a list of measured and predicted phases of these elements, in the same method. Most of those were relaxed by a learned potential and then loosely by DFT, which in a few left the potential's cell as it was.", "In our tests the cohesive energies of 22 transition metals missed by 0.4 eV per atom on average, and a compound carries its elements' errors in proportion.", "A label such as Ir1 counts that element's sites, in the structure's order.", "Our list of phases has no other structure of this formula, so none was compared.", "The relaxed crystal is itself among the listed phases, one from the Materials Project."], "caution": "Some of these results are doubtful; see the notes after them.", "values": {"formation_energy_eV_per_atom": -0.913, "energy_above_hull_meV_per_atom": 0, "cohesive_energy_eV_per_atom": 6.8, "band_gap_eV": 0.0, "states_at_fermi_level_per_eV_per_atom": 0.11, "unenhanced_sommerfeld_coefficient_mJ_per_K2_per_mol_of_atoms": 0.27, "density_g_per_cm3": 14.24, "volume_Å3_per_atom": 13.32, "magnetic_order": "none", "formation_energy_with_spin_orbit_eV_per_atom": -0.892, "band_gap_with_spin_orbit_eV": 0.0, "states_at_fermi_level_with_spin_orbit_per_eV_per_atom": 0.11, "dimensions_of_bonding": 3, "is_polar": false, "nearest_neighbours_Å": {"Ir–B": 2.19, "Ir–Ga": 2.62, "Sc–B": 2.64}, "neighbours": {"Sc": "3 B (1 at 2.64 and 2 at 2.85 Å), 10 Ir (2 at 2.78, 4 at 2.85 and 4 at 2.94 Å) and 2 Sc at 3.04 Å", "Ir1": "4 B at 2.24 Å, 6 Ir (4 at 2.74 and 2 at 3.04 Å) and 4 Sc at 2.78 Å", "Ir2": "2 B at 2.19 Å (88° apart), 2 Ga at 2.62 Å, 6 Ir at 2.74 to 3.04 Å and 4 Sc (2 at 2.85 and 2 at 2.94 Å)", "Ga": "8 Ir at 2.62 Å and 2 Ga at 3.04 Å", "B": "6 Ir (4 at 2.19 and 2 at 2.24 Å) and 3 Sc (1 at 2.64 and 2 at 2.85 Å)"}, "shortest_distances_of_other_pairs_Å": {"Sc–Ga": 3.45}, "lowest_mixture_of_other_formulas": [{"formula": "Sc2Ir5B3", "space_group": "P4/mbm", "share_of_atoms": 0.649, "formation_energy_eV_per_atom": -0.839, "structure_is_from": "our own calculations"}, {"formula": "ScIr2Ga", "space_group": "Fm-3m", "share_of_atoms": 0.238, "formation_energy_eV_per_atom": -0.872, "structure_is_from": "the Materials Project"}, {"formula": "Ir3Ga5", "space_group": "P-4n2", "share_of_atoms": 0.065, "formation_energy_eV_per_atom": -0.517, "structure_is_from": "the Materials Project"}, {"formula": "Sc2Ir6B", "space_group": "Fm-3m", "share_of_atoms": 0.049, "formation_energy_eV_per_atom": -0.825, "structure_is_from": "OQMD"}], "energy_above_that_mixture_meV_per_atom": -88}, "structure": {"cell": {"a": 9.366, "c": 3.038}, "sites": [["Sc", "4g", 0.176, 0.676, 0], ["Ir", "2c", 0, 0.5, 0.5], ["Ir", "8j", 0.0702, 0.2163, 0.5], ["Ga", "2a", 0, 0, 0], ["B", "4g", 0.3756, 0.8756, 0]], "relaxed_in": "r²SCAN", "before_relaxation": {"source": "a calculated one from the Materials Project", "space_group": "P4/mbm", "cell": {"a": 9.406, "c": 3.073}, "sites": [["Sc", "4g", 0.1752, 0.6752, 0], ["Ir", "2c", 0, 0.5, 0.5], ["Ir", "8j", 0.0715, 0.2159, 0.5], ["Ga", "2a", 0, 0, 0], ["B", "4g", 0.375, 0.875, 0]]}}, "notes_on_the_results": {"notes": ["The states at the Fermi level are averaged over about 0.1 eV. Its bands overlap so little that this average may be what gives it most of them, so they and the Sommerfeld coefficient are only rough.", "The formation energy is relative to hcp Sc (ferromagnetic in r²SCAN, unlike the real metal; the moments lower that metal by about 40 meV per Sc atom), fcc Ir, α-Ga and α-rhombohedral B.", "No lower state came from starting with parallel or opposed spins.", "It has no gap, as the valence and conduction bands overlap, by at least 0.15 eV.", "With spin–orbit coupling it has no gap, as the valence and conduction bands touch. Without it there is none, as they overlap by at least 0.15 eV.", "Its bands, in r²SCAN, touch or overlap only slightly, and that functional can close a real gap."]}, "run_times": {"relaxation_and_ground_state": ["The learned potential PET-MAD, first guess at the structure, which DFT may not use (20 atoms): 12 s on 4 vCPUs (AMD EPYC).", "Our DFT code, r²SCAN single point, 12 runs: from 15 s (20 atoms, 128 k-points, light settings) to 1.9 min (40 atoms, 64 k-points, spin-polarised, light settings) on 4 vCPUs (Intel Xeon), summing to 9.1 min.", "Our DFT code, r²SCAN relaxation (20 atoms, 144 k-points, 5 steps): 24 s on 4 vCPUs (Intel Xeon 6975P-C).", "Our DFT code, r²SCAN single point with band energies, 4 runs (20 atoms, 162 k-points): from 26 s (bands at 24 k-points) to 2.9 min (bands at 305 k-points) on 4 vCPUs (Intel Xeon), summing to 4.8 min.", "Our DFT code, r²SCAN single point with density of states (20 atoms, 90 k-points, 720-point k-mesh for the density of states): 2.1 min on 4 vCPUs (AMD EPYC 7R43).", "Our DFT code, r²SCAN+SOC single point with density of states (20 atoms, 90 k-points, 720-point k-mesh for the density of states): 14 s on one H100 GPU.", "Our DFT code, r²SCAN+SOC single point with band energies (20 atoms, 90 k-points, bands at 14 k-points): 93 s on 4 vCPUs (Intel Xeon Platinum 8488C).", "Together these used 73 vCPU-minutes and 14 s of an H100."]}}